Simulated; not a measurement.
{"material": "amorphous Sn₁₀Si₅S₈₅", "nominal_atomic_percent": {"S": 85.0, "Si": 5.0, "Sn": 10.0}, "how_its_cells_were_made": "A learned potential (a NEP) cooled 6 melts of about 100 atoms (starting temperature 1200 K) at 0.7 K/ps, under 0.3 GPa, and another, PET-MAD, annealed them. VASP, in r²SCAN+rVV10 without spin, then relaxed each glass's atoms and volume at 0 K. The melts were cooled under a load, which was chosen to bring six trial glasses near their measured densities. So fast a quench leaves more disorder than a real glass has, and the composition may really crystallise or unmix.", "cell": "Number 4 of 6. One cell's values scatter about the glass's.", "atoms_in_the_cell": {"S": 85, "Si": 5, "Sn": 10}, "structure": {"method": "A learned potential's quench, last relaxed in r²SCAN+rVV10 by our DFT code.", "cubic_cell_side_angstrom": 13.752, "positions_angstrom": {"S": [[9.45, 8.4, 13.54], [2.45, 2.98, 5.16], [10.17, 6.99, 3.33], [11.17, 1.98, 8.14], [12.62, 7.99, 0.55], [11.75, 11.82, 6.75], [4.23, 6.57, 5.09], [12.13, 6.16, 10.88], [6.02, 10.55, 1.99], [0.2, 9.13, 10.52], [12.22, 3.27, 5.35], [0.82, 7.12, 0.21], [9.87, 0.27, 4.91], [4.11, 0.4, 9.57], [5.26, 2.57, 2.81], [9.38, 3.09, 11.3], [0.56, 5.18, 0.82], [10.43, 0.22, 8.97], [3.44, 7.32, 11.46], [5.94, 13.25, 7.04], [5.81, 10.83, 5.5], [2.71, 11.24, 10.86], [6.6, 3.64, 13.47], [10.87, 6.19, 7.72], [0.85, 0.48, 11.88], [2.77, 10.16, 0.64], [9.87, 5.16, 13.67], [13.32, 8.11, 5.93], [1.06, 6.42, 8.26], [4.48, 3.58, 10.66], [0.62, 11.97, 2.82], [10.69, 10.1, 6.61], [7.49, 10.75, 8.7], [6.18, 8.5, 2.23], [0.24, 7.44, 4.08], [6.99, 5.19, 2.4], [7.66, 10.74, 12.28], [12.83, 10.48, 2.9], [8.77, 12.46, 4.33], [4.18, 0.43, 6.36], [5.44, 13.08, 13.34], [11.49, 7.34, 9.33], [3.04, 11.21, 7.54], [0.79, 5.49, 4.31], [11.31, 1.7, 0.47], [8.14, 0.65, 1.6], [11.83, 12.42, 12.11], [13.53, 4.2, 12.91], [9.59, 5.25, 4.3], [3.86, 12.85, 2.87], [7.18, 1.08, 7.35], [7.39, 1.95, 5.52], [12.68, 9.97, 0.89], [11.83, 12.47, 8.71], [10.74, 2.64, 2.11], [8.63, 10.2, 0.26], [12.96, 1.33, 5.19], [1.24, 12.04, 8.03], [2.64, 5.1, 7.84], [3.48, 3.4, 2.18], [3.16, 9.62, 3.9], [7.54, 5.41, 4.37], [6.06, 9.46, 12.04], [0.99, 10.49, 11.76], [9.03, 5.36, 8.17], [5.54, 4.14, 7.26], [7.91, 2.5, 10.0], [5.24, 7.45, 8.4], [0.72, 2.17, 8.3], [1.17, 8.19, 7.18], [11.75, 0.26, 3.93], [7.16, 5.93, 11.28], [4.11, 6.16, 13.05], [4.14, 0.93, 13.08], [0.78, 12.36, 4.81], [2.14, 2.28, 3.24], [12.88, 4.35, 3.74], [12.6, 0.6, 11.59], [7.98, 8.26, 5.73], [9.86, 12.95, 12.15], [6.98, 0.89, 10.93], [1.3, 4.25, 11.57], [12.72, 2.79, 9.21], [8.63, 9.18, 9.35], [8.86, 2.07, 2.74]], "Si": [[5.5, 4.83, 12.08], [8.29, 4.52, 12.45], [3.9, 10.82, 2.29], [4.48, 5.95, 7.11], [4.92, 1.55, 11.15]], "Sn": [[5.57, 8.58, 4.66], [1.69, 0.25, 9.56], [8.27, 10.74, 6.32], [0.93, 6.73, 11.08], [4.28, 10.98, 12.7], [10.47, 12.95, 0.86], [3.25, 11.92, 5.12], [4.97, 2.66, 5.28], [8.68, 6.73, 1.4], [7.65, 7.37, 8.03]]}}, "density": {"method": "The volume that VASP's r²SCAN+rVV10 gave after the learned potential's quench.", "known_error": "It was about 4% under the measured density in 32 chalcogenide glasses and films.", "g_per_cm3": 2.59}, "thermal_conductivity": {"method": "Calculated by the harmonic theory of Allen and Feldman, in r²SCAN+rVV10 without spin, by our plane-wave PAW DFT code. That relaxed the cell's atoms again at its volume, to 0.003 eV/Å, and found its force constants by perturbation theory, at 300 eV and Γ. They were interpolated to 4×4×4 wavevectors. The long-ranged forces of the Born charges are left out in this cell, where the filled and empty levels at that k-point, which may be a defect's, lie within 0.5 eV, and the levels there are smeared by 0.05 eV. A mode's diffusivity sums its couplings to the others by the heat flux, and we gave that sum's delta function a Gaussian's standard deviation of 0.63 meV, which is four spacings of the lower half of the modes. The modes have Bose–Einstein statistics, and the structure is frozen at every temperature. Anharmonicity, the long free paths of sound waves, any electrons' heat and a film's interfaces are left out.", "known_error": "It usually reads low, and it failed its check on changes. For about 35 chalcogenide glasses and films at room temperature, it gave a median of about 0.75 of the measured value, and 0.6 to 1.15 for eight in ten. Most bulk selenides read about 0.7, as did Ge₂Sb₂Te₅, the best-measured film, while one laboratory's films and two Te-rich glasses mostly read high. It followed the changes among bulk Ge–Ga–Se glasses, but among like tellurides it did worse than assuming none. Other temperatures are unchecked, and many such glasses soften or crystallise below 600 K.", "at_300_k_w_per_m_k": 0.17, "along_x_y_and_z_at_300_k_w_per_m_k": [0.175, 0.161, 0.175], "by_temperature_w_per_m_k": {"100 K": 0.15, "150 K": 0.161, "200 K": 0.166, "250 K": 0.169, "300 K": 0.17, "400 K": 0.172, "500 K": 0.173, "600 K": 0.173}}, "run_times": ["r²SCAN+rVV10 relaxation, perturbation theory and Allen–Feldman sums in our DFT code (100 atoms): 464 s on 16 vCPUs (AMD EPYC)."]}